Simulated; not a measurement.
{"formula": "GdPt2Ge2", "space_group": "P4/nmm", "property": "phonon-limited electrical resistivity", "method": {"name": "An attempt at harmonic phonons and their coupling to each spin's electrons by linear response in PBEsol, without spin–orbit coupling", "program": "dft", "known_error": "It leaves out magnons and disorder of the spins, and in our tests it gave 0.24 to 0.79 times the measured resistivities of seven magnets that are ordered at 300 K, and Fe's current a polarisation of 21%, against 77% measured in a film (arXiv:2412.20531), but no crystal in those tests has f electrons among its bands."}, "notes": ["It's in PBEsol since we don't run r²SCAN's linear response on magnets.", "The remaining notes are on the crystal's structure and ground state.", "r²SCAN can choose the wrong magnetic order in a metal."], "caution": "The crystal's structure or ground state is in some doubt; see the notes after the results.", "structure": {"origin_choice": 2, "cell": {"a": 4.313, "c": 9.997}, "sites": [["Gd", "2c", 0.25, 0.25, 0.2513], ["Pt", "2a", 0.75, 0.25, 0], ["Pt", "2c", 0.25, 0.25, 0.625], ["Ge", "2b", 0.75, 0.25, 0.5], ["Ge", "2c", 0.25, 0.25, 0.8682]], "relaxed_in": "r²SCAN", "starting_structure": "a calculated one from the Open Quantum Materials Database"}, "values": {"resistivity_300K_microohm_cm": null}, "ground_state": {"method": "r²SCAN", "program": "dft", "energy_above_hull_meV_per_atom": 15, "magnetic_order": "antiferromagnetic"}, "notes_on_the_results": {"notes": ["No value is given. In PBEsol it has an imaginary harmonic phonon, of 2.6i meV at q = (0.25, −0.25, 0) in the reciprocal axes of the cell that is given, as folded into the magnetic cell's zone. In this magnetic order the crystal may distort, or be held by its atoms' own motion, or the functional may be wrong. A mode this small can also come from too few k-points. Over the two modes of that frequency, Pt has 68% of the atoms' mean square displacement and Ge 31%. That displacement is 100% in the plane of a and b. Of the mean square motion between Pt and its nearest neighbours (Ge), 11% is along the bonds and the rest across them. The run stops at the first phonon past about 2.5i meV, so any that it hadn't reached may be more strongly imaginary. There were 2 runs, in which the phonons' mesh, the k-points and the Fermi surface's mesh stood for supercells of the following widths. At 12, 35 and 94 Å, a calculated phonon was imaginary, at 1.7i meV. At 16, 31 and 94 Å, a calculated phonon was imaginary, at 2.6i meV. For the linear response, the crystal was first relaxed again in PBEsol, where its volume is 1.7% smaller and its cell's proportions change by 2%. The moments within its atoms' spheres are 2% below the ground state's. PBEsol treats the f electrons of Gd as ordinary band electrons, which is wrong where they are nearly localised.", "The remaining notes are on the crystal's structure and ground state.", "The crystal lies 15 meV per atom above another structure of this formula, one built by analogy with a form of LaPt₂Ge₂, in space group P2_1/c.", "In its magnetic order, a distortion strains the crystal by up to 0.2%, which is averaged out in the structure that is given."]}, "run_times": {"this_property": ["PBEsol single point (20 atoms, 24 k-points, spin-polarised): 23 s on 4 vCPUs (AMD EPYC).", "PBEsol single point (20 atoms, 240 k-points, spin-polarised): 29 s on 16 vCPUs (AMD EPYC).", "PBEsol relaxation (20 atoms, 100 k-points, spin-polarised, 6 steps): 48 s on 16 vCPUs (Intel Xeon).", "PBEsol DFPT electron–phonon coupling with its ground state and Boltzmann resistivity, stopped early after an imaginary phonon, 2 runs (20 atoms, spin-polarised): 94 min (64 k-points, 8-point q-mesh) and 8.4 h (108 k-points, 4-point q-mesh) on 60 vCPUs (Intel Xeon).", "Together these used 596 vCPU-hours."]}}